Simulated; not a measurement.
{"formula": "CuAlI2Cl2", "space_group": "C2", "property": "Bader charges", "method": {"name": "r²SCAN+rVV10, with Bader's analysis of the density", "program": "our DFT code", "known_error": "In our tests on over 100 crystals, our DFT code's and VASP's mean charges of an element differed by 0.01 e in the median, and by about 0.3 e at most, in perchlorates, where our DFT code's match a calculation with all the electrons."}, "notes": ["A Bader charge is not an oxidation state: in a salt it's usually smaller, and in an alloy it also counts how the atoms share the space.", "Our own script averages the atoms' charges, and gives any maximum of the density on a bond between two like atoms of a non-metal or metalloid to those atoms.", "The values leave out spin–orbit coupling.", "The remaining notes are on the crystal's structure and ground state.", "r²SCAN binds monovalent Cu in halides too weakly against divalent Cu and the metal, by 0.3 to 0.5 eV for each Cu atom in our tests against measurement. So it makes the real CuCl, CuBr and CuI unstable, and halides with less Cu too stable.", "r²SCAN+rVV10 puts Cu's and Ag's filled d levels too high, so such a compound's gap is typically 1 to 2 eV too narrow, and can close."], "values": {"mean_charges_e": {"Cu": 0.51, "Al": 2.33, "I": -0.62, "Cl": -0.8}, "mean_basin_volumes_Å3": {"Cu": 15.9, "Al": 5.6, "I": 47.8, "Cl": 32.6}}, "structure": {"cell": {"a": 8.417, "b": 10.485, "c": 5.747, "beta": 133.58}, "sites": [["Cu", "2a", 0, 0, 0], ["Al", "2b", 0, 0.2363, 0.5], ["I", "4c", 0.2449, 0.3712, 1.0067], ["Cl", "4c", 0.2028, 0.123, 0.4744]], "relaxed_in": "r²SCAN+rVV10", "starting_structure": "a calculated one from the Open Quantum Materials Database"}, "ground_state": {"method": "r²SCAN+rVV10", "program": "our DFT code", "energy_above_hull_meV_per_atom": 69, "magnetic_order": "none"}, "run_times": {"this_property": ["Our DFT code, r²SCAN+rVV10 single point with Bader charges (6 atoms, 224 k-points): 47 s on 4 vCPUs (Intel Xeon)."]}}